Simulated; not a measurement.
{"formula": "Mg2PtAg", "space_group": "Fm-3m", "property": "optical response and colour of a metal", "method": {"name": "r²SCAN", "program": "dft", "known_error": "In our tests on 21 metals, its reflectance near 633 nm missed the measured one by 4 percentage points in the median, but by 19 to 28 in copper, TiN and AuAl₂, and in an earlier test by 38 in VN."}, "notes": ["The spectrum is that of independent particles, without local fields or spin–orbit coupling. The free electrons' damping isn't calculated, but taken as 0.1 eV. The transitions between bands are smeared by 0.1 eV, and their lifetimes, which would smooth peaks and dips, are left out.", "A reflectance is a flat surface's at normal incidence, and the colour is that of its mirror reflection in daylight. They and ε are means over polarisations. The film is free-standing and has that mean ε, and the sunlight is AM1.5G. The sphere is far smaller than the wavelength, and a value for a range is a mean over photon energy. The dip is the lowest clear local minimum from 390 to 750 nm, and its place is only rough.", "r²SCAN puts the filled d bands of Ag too high, so any transitions from them begin too low, in a true metal by some tenths of an eV.", "The lowest plasmon is taken as the first energy at which ε₁ rises through zero with an ε₂ under 2, or under 5 if that zero is sharp. The strongest peak of energy loss can lie far higher. Over 8 eV ε₁ often grazes zero, so the plasmon can be many eV wide, and another zero could have counted. Its energy hasn't been tested against measurement."], "caution": "The crystal's structure or ground state is in some doubt; see the notes after the results.", "structure": {"cell": {"a": 6.425}, "sites": [["Mg", "8c", 0.25, 0.25, 0.25], ["Pt", "4a", 0, 0, 0], ["Ag", "4b", 0.5, 0.5, 0.5]], "relaxed_in": "r²SCAN", "starting_structure": "a calculated one from the Open Quantum Materials Database"}, "values": {"unscreened_plasma_energy_of_free_electrons_eV": 7.75, "lowest_plasmon_eV": 14.23, "interband_onset_eV": null, "reflectance_percent": {"450 nm": 68, "550 nm": 61, "633 nm": 81, "650 nm": 83}, "permittivity_at_633_nm": {"ε1": -13, "ε2": 6.4}, "dip_in_reflectance": {"wavelength_nm": 520, "reflectance_percent": 56}, "interband_ε2": {"0.5 eV": 32, "0.75 eV": 47, "1 eV": 38, "1.25 eV": 19, "1.5 eV": 9.6, "2 eV": 5.7, "3 eV": 6.6, "5 eV": 2.4}, "plasmonic_quality_−ε1/ε2_at_633_nm": 2.1, "colour_CIELAB": {"L*": 85, "a*": 13, "b*": -1, "C*": 13}, "sunlight_absorbed_by_an_opaque_piece_percent": 21, "daylight_through_a_10_nm_film_percent": 40, "absorption_of_a_small_sphere_in_water_um2_per_um3": {"400 to 700 nm": 22, "700 to 1350 nm": 1.7}, "mean_interband_ε2_from_800_to_2500_nm": 31}, "ground_state": {"method": "r²SCAN", "program": "dft", "energy_above_hull_meV_per_atom": 0, "magnetic_order": "none"}, "notes_on_the_results": {"notes": ["The mean ε₁ first rises through zero at 5.42 eV, but with an ε₂ of 2.5 that is too damped to count as a plasmon. With such a loss a zero counts only if its width is under a fifth of its energy, and this one's width is 1.85 eV. The lowest zero that is sharp, or has little loss, is the plasmon at 14.23 eV.", "Up to 8 eV, the mean ε₂ of the transitions between bands has local peaks of 48 at 0.7 eV, 12 at 2.5 eV and 3.9 at 6.0 eV. It is already over 1 at 0.3 eV, the lowest energy that is looked at, so no onset is given. A clear window, in which it stays under 1 just above the plasmon, is looked for only where the plasmon lies under 5 eV.", "Between 0.5 and 5 eV, a small sphere of it in water absorbs with its most prominent peak at 4.64 eV, where its cross-section for each volume is 146 μm² per μm³ and ε is −2.4 + 2.9i. The sphere's plasmon needs ε₁ near −3.5 and a small ε₂.", "The remaining notes are on the crystal's structure and ground state.", "Learned potentials relaxed some other structures of this formula and put them higher, and DFT didn't calculate them, so one may still be lower."]}, "run_times": {"this_property": ["r²SCAN single point with independent-particle optics (4 atoms, 1,024 k-points, 26 empty bands, k·p interpolation between the k-points): 72 s on 4 vCPUs (AMD EPYC)."]}}